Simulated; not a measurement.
{"formula": "Pa2NHTe2", "space_group": "Ibam", "property": "band gap", "method": {"name": "HSE06, without phonons or spin–orbit coupling", "program": "dft", "known_error": "We have no test on such magnets, and in our tests on four magnetic dioxides of actinides HSE06 missed the measured gap by 0.3 eV on average."}, "notes": ["The least direct gap is taken within one spin.", "HSE06's band edges were sought on its k-mesh, at points where the ground state's bands lie at or near their edges, and where its own levels pointed to a narrower gap. So a place that symmetry doesn't fix is usually taken from those bands, and is only rough.", "HSE06 with spin–orbit coupling isn't set up here for magnets.", "Spin–orbit coupling, which is left out, splits a partly filled f shell, and may change this gap markedly.", "Coordinates of k are in the reciprocal axes of the conventional cell.", "The remaining notes are on the crystal's structure and ground state.", "Few compounds of Pa have been made, so a missing competing phase is likelier than usual.", "A partly filled 5f shell has several states in r²SCAN, and a calculation can end in one that is up to 0.1 eV per atom above the lowest, with another gap and another ranking of the magnetic orders. In our tests, r²SCAN's volumes for metals with moments on uranium, plutonium or americium ran from 6% too small to 15% too large.", "The ground state's moments on protactinium are the spins alone, without the orbital moments that spin–orbit coupling brings. The real moments on protactinium, and their order, may be quite different, and in many such metals they vanish.", "DFT can miss strong correlation in the 5f bands of protactinium, so the real states at the Fermi level may be quite different.", "r²SCAN can give a metal moments that are too large, or that the real one lacks, and can choose the wrong order."], "caution": "The crystal's structure or ground state is in some doubt; see the notes after the results.", "structure": {"cell": {"a": 5.81, "b": 14.732, "c": 5.809}, "sites": [["Pa", "8j", 0.2311, 0.0805, 0], ["N", "4a", 0, 0, 0.25], ["H", "4b", 0.5, 0, 0.25], ["Te", "8j", 0.2326, 0.3258, 0]], "relaxed_in": "r²SCAN", "starting_structure": "a calculated one from the Alexandria database"}, "values": {"band_gap_eV": 0.36, "gap_type": "indirect", "valence_top_at": "near k = (0.5, 0, 0)", "conduction_bottom_at": "zone-boundary point k = (0, 1, 0)", "least_direct_gap_eV": 0.57, "least_direct_gap_at": "near k = (0, 0.18, 0)", "band_gap_with_spin_orbit_eV": null, "sizes_of_the_largest_moments_within_atomic_spheres_μB": {"Pa": 0.75}}, "ground_state": {"method": "r²SCAN", "program": "dft", "energy_above_hull_meV_per_atom": 39, "band_gap_eV": 0.0, "band_gap_with_spin_orbit_eV": 0.0, "magnetic_order": "ferromagnetic", "kind_of_order_is_decided_in_this_method": false}, "notes_on_the_results": {"notes": ["Both edges belong to the majority spin.", "The remaining notes are on the crystal's structure and ground state.", "The magnetic order is undecided, since the lowest states are too close to rank with confidence.", "Spin–orbit coupling takes the ground state's density of states at the Fermi level from 0.49 to 0.75 per eV per atom. So large a change may come from a sharp peak, and is then unreliable."]}, "run_times": {"this_property": ["HSE06 single point with band energies, 6 runs (12 atoms, 64 k-points, spin-polarised): from 11 min (bands at 6 k-points) to 20 min (bands at 12 k-points) on 16 vCPUs, summing to 96 min.", "PBEsol+U single point, 2 runs (12 atoms, 9 k-points, spin-polarised): 15 to 30 s each on 4 vCPUs (Intel Xeon).", "PBEsol+U search for the lowest filling of the orbitals (12 atoms, 9 k-points, spin-polarised, light settings): 24 s on 4 vCPUs (Intel Xeon).", "Together these used 26 vCPU-hours."]}}